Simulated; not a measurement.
{"material": "amorphous SiO₂/largely crystalline HfO₂ with an oxide layer of 50% La and 50% Na, at 10.9×10¹⁴ cations/cm²", "family": "thinner and thicker dipole layers between amorphous silica and largely crystalline hafnia", "design": {"dopant": "Na", "codopant": "La", "share": 50, "cations": 12}, "added_cations_1e14_per_cm2": {"La": 5.44, "Na": 5.44}, "method": "Learned potentials made this structure. NEP89 quenched the two films, and PET-MAD relaxed them, and then, with every mass set to 25 u, melted the middle of the stack at 5000 K, held it at 3200 K for 4.5 ps, cooled it to 1400 K in 9 ps and then to 100 K, and relaxed it. r²SCAN at 500 eV (PAW, Γ point, dipole correction) then relaxed it for up to 12 steps, towards 0.12 eV/Å. Atoms tagged 0 stayed where the potentials put them, and those tagged 2 moved as one body. The undoped stacks' and crystalline oxides' values were calculated beforehand in the DFT code, with the same PAW files. A threshold shift is the vacuum step of a blank, which is the same stack with a layer of HfO₂, less this stack's. The blank's layer has as many cations as this one. What HSE06 adds to the blank is taken from a blank with eight. No cell was tested for whether bonds still join the silica to the hafnia.", "check_against_measurements": "At this dose the method failed its check. With La, Al and Y, mean shifts from the blank were 0.37 V off, where predicting no shift gives 0.29, though the three came out in the measured order. From the stack with no layer, which wasn't the check's zero, they were 0.20 V off. The measured values were interpolated or scaled from other doses, and the other elements and quantities are unchecked at this one. Measured with La alone, in other stacks: −55 mV for each 10¹⁴/cm² (Suarez-Segovia et al., IEEE Electron Device Letters), and −0.35 V from a cap of unknown dose (Sato et al., VLSI Symposium 2008). No measured shift was compared for Na.", "limits": "There is no silicon channel, gate metal or fixed charge, and the layer was put at the interface by hand. The potentials have no explicit long-range electrostatics. PET-MAD's energies favour large dipoles more than r²SCAN's do, so it probably exaggerates differences between layers. The slab's free faces can set its gap. The melt's height is fixed by an assumed volume for each oxide, which the added thickness mostly repeats.", "note": "This is one small glass. Its step scatters from glass to glass by 0.6 to 1.2 V, depending on the layer, so only the mean of many is a prediction. A state's shares are as the DFT code divides it among the atoms, and another division would give other shares.", "zero_of_the_shifts": "The blank only adds HfO₂ to HfO₂, which should shift nothing, yet its vacuum step lies 0.41 ± 0.05 V from that of the stack with no layer, for an unknown cause. So the zero of these shifts is unsure by about that much, and those from the blank were mostly more negative than the measured ones.", "threshold_shift_of_all_cells_V": {"mean": -1.613, "standard_error": 0.081, "cells": 126, "mean_from_the_stack_with_no_layer": -1.198}, "r2SCAN": {"vacuum_step_hafnia_less_silica_eV": 0.144, "slab_gap_eV": 3.396, "highest_filled_state_shares": {"O": 0.94, "Si": 0.01, "Hf": 0.03, "La": 0.02, "Na": 0.0}, "lowest_empty_state_shares": {"O": 0.6, "Si": 0.33, "Hf": 0.0, "La": 0.0, "Na": 0.07}, "threshold_shift_V": -0.844, "largest_force_left_eV_per_angstrom": 0.32, "dopants": {"La": {"effective_coordination_number": 5.78, "oxygen_bond_angstrom": 2.436, "share_of_its_oxygens_on_Si": 0.32, "share_of_its_oxygens_on_Hf": 0.64}, "Na": {"effective_coordination_number": 3.89, "oxygen_bond_angstrom": 2.378, "share_of_its_oxygens_on_Si": 0.83, "share_of_its_oxygens_on_Hf": 0.13}}, "Si_O_Si_bridges": 42, "oxygens_on_one_Si": 13, "O_O_bonds": 0}, "structure_from_the_learned_potentials": {"cell_angstrom": [10.5, 10.5, 30.0], "elements": "O O O O O O Si Si O Si Si O Si Si O O O Si O O O O O Si O Si O O O O O O Si O O Si Si Si O Si O O O O Si O O O Si O O Si Si Si O Si O O O Si O Si O O O Si O O O Si O O O Hf O Hf O O Hf O O O O O Hf Hf O O O O O O Hf O Hf O O O O Hf O O O O O O Hf Hf Hf Hf O O Hf O O O Hf Hf O O O Hf O O O Hf Hf Hf O Hf O O O Hf Hf O O Hf O O O O O Hf La Na O O Na La Na Na O La O Na O O O La La O O Na O La O O", "tags": "010010110101110000001111100001100101110110010101000011100010001111111111211221122212122212112112111122211112121122222122212122222121121112112111111111111111111111111111", "positions_angstrom": [[6.141, 8.973, 7.374], [9.961, 4.193, 11.302], [9.391, 1.949, 9.134], [10.166, 5.298, 6.328], [0.919, 7.878, 10.033], [6.963, 2.756, 8.486], [8.335, 3.224, 9.285], [9.355, 8.597, 13.668], [1.742, 6.793, 5.556], [4.392, 7.66, 11.868], [8.683, 5.002, 6.934], [8.499, 2.074, 13.202], [9.486, 0.99, 12.634], [5.827, 7.574, 16.08], [5.403, 3.307, 6.529], [3.148, 7.397, 7.733], [1.824, 9.548, 8.057], [3.17, 6.574, 6.328], [3.683, 3.306, 8.506], [4.172, 9.455, 9.123], [7.915, 8.071, 13.095], [8.885, 0.353, 11.213], [8.127, 5.168, 12.956], [3.23, 3.49, 10.067], [4.497, 6.835, 10.459], [0.199, 6.823, 6.078], [8.494, 9.266, 6.65], [4.538, 7.1, 5.6], [6.724, 8.22, 5.079], [2.884, 2.074, 10.85], [1.892, 4.382, 10.122], [7.877, 6.436, 6.713], [0.592, 8.653, 8.644], [1.125, 6.084, 11.97], [10.077, 9.801, 9.127], [9.066, 0.432, 9.631], [0.12, 7.192, 11.294], [6.332, 7.969, 13.244], [7.638, 0.006, 8.888], [8.374, 5.099, 11.368], [5.267, 6.698, 12.988], [3.407, 5.007, 6.58], [8.854, 4.558, 8.507], [1.765, 3.652, 12.622], [5.357, 8.448, 6.017], [6.87, 5.849, 10.63], [4.016, 9.436, 6.359], [4.852, 6.356, 15.694], [8.147, 7.855, 5.868], [7.968, 3.675, 6.248], [6.979, 1.038, 6.541], [7.304, 10.127, 7.362], [2.066, 2.029, 12.403], [5.408, 5.509, 10.084], [5.652, 3.163, 15.007], [4.506, 4.257, 7.495], [0.11, 7.644, 7.48], [5.345, 5.358, 8.409], [7.317, 7.134, 16.496], [3.329, 9.028, 7.807], [9.567, 7.525, 5.1], [6.842, 2.643, 6.876], [7.779, 3.622, 10.714], [5.971, 8.572, 14.709], [5.676, 8.786, 11.954], [1.606, 0.08, 17.242], [4.549, 4.23, 10.729], [9.361, 10.221, 13.712], [9.231, 6.52, 10.85], [0.982, 4.543, 11.472], [10.443, 8.252, 12.502], [0.591, 1.287, 12.26], [10.432, 3.582, 24.92], [4.929, 1.315, 20.711], [6.872, 7.846, 20.662], [10.431, 10.273, 23.394], [5.181, 9.154, 23.107], [7.011, 5.328, 21.222], [5.258, 6.681, 20.854], [5.18, 6.432, 22.908], [5.182, 3.903, 23.098], [6.929, 3.583, 24.917], [5.316, 5.585, 19.162], [8.681, 9.158, 23.101], [6.927, 4.212, 19.222], [6.931, 5.021, 23.388], [10.433, 6.389, 24.859], [10.429, 1.139, 24.871], [2.617, 6.245, 19.024], [1.68, 9.153, 23.102], [10.341, 5.332, 21.276], [3.436, 5.244, 21.271], [1.68, 7.68, 24.491], [3.045, 2.408, 20.298], [3.475, 4.258, 19.319], [8.682, 3.908, 23.105], [2.347, 9.415, 16.418], [0.47, 7.772, 17.705], [9.589, 2.345, 15.672], [8.87, 1.387, 17.206], [5.188, 1.182, 22.91], [8.681, 6.435, 22.905], [3.428, 8.829, 24.921], [8.757, 0.148, 19.092], [1.613, 10.353, 18.96], [0.103, 2.324, 20.998], [9.3, 6.974, 16.884], [1.681, 2.434, 24.496], [8.682, 6.723, 20.657], [5.18, 7.682, 24.494], [8.733, 5.383, 19.111], [2.264, 1.496, 16.885], [10.433, 5.019, 23.388], [3.431, 6.386, 24.863], [1.685, 6.43, 22.905], [10.429, 8.83, 24.918], [3.431, 10.267, 23.393], [10.303, 9.172, 19.082], [6.93, 6.389, 24.862], [6.931, 8.831, 24.92], [8.682, 1.187, 22.91], [1.701, 1.014, 20.745], [1.683, 3.901, 23.101], [6.859, 0.38, 21.158], [3.432, 3.58, 24.918], [3.432, 5.019, 23.388], [8.68, 7.685, 24.49], [5.182, 2.435, 24.492], [3.433, 1.138, 24.862], [8.751, 1.18, 20.841], [1.677, 1.18, 22.913], [3.634, 7.882, 20.898], [5.03, 0.473, 18.962], [6.931, 10.273, 23.395], [10.157, 3.879, 19.843], [1.426, 4.094, 19.006], [7.222, 3.158, 17.537], [8.681, 2.435, 24.497], [3.403, 0.074, 21.331], [7.112, 0.455, 16.767], [6.935, 1.14, 24.87], [9.953, 2.656, 18.265], [3.023, 1.429, 13.47], [2.006, 6.825, 20.819], [7.995, 3.802, 14.8], [2.78, 9.825, 14.194], [5.347, 3.072, 19.761], [3.061, 8.318, 12.328], [0.427, 6.048, 14.242], [4.089, 4.642, 14.395], [5.095, 1.005, 9.578], [6.238, 8.372, 9.696], [3.71, 3.829, 17.402], [6.648, 9.382, 18.714], [8.163, 2.975, 20.279], [2.468, 9.776, 10.734], [9.71, 7.898, 15.059], [2.206, 5.363, 15.442], [10.402, 10.326, 21.156], [1.084, 3.534, 16.68], [5.085, 1.989, 17.029], [5.079, 8.387, 17.242], [8.67, 7.964, 18.799], [7.138, 0.376, 14.47], [10.443, 10.46, 17.139], [2.81, 7.191, 16.98], [9.723, 5.233, 16.154], [0.15, 7.753, 20.523]]}, "structure_after_r2SCAN": {"cell_angstrom": [10.5, 10.5, 30.0], "elements": "O O O O O O Si Si O Si Si O Si Si O O O Si O O O O O Si O Si O O O O O O Si O O Si Si Si O Si O O O O Si O O O Si O O Si Si Si O Si O O O Si O Si O O O Si O O O Si O O O Hf O Hf O O Hf O O O O O Hf Hf O O O O O O Hf O Hf O O O O Hf O O O O O O Hf Hf Hf Hf O O Hf O O O Hf Hf O O O Hf O O O Hf Hf Hf O Hf O O O Hf Hf O O Hf O O O O O Hf La Na O O Na La Na Na O La O Na O O O La La O O Na O La O O", "tags": "010010110101110000001111100001100101110110010101000011100010001111111111211221122212122212112112111122211112121122222122212122222121121112112111111111111111111111111111", "positions_angstrom": [[6.141, 8.973, 7.374], [9.904, 4.297, 11.066], [9.391, 1.949, 9.134], [10.166, 5.298, 6.328], [0.973, 7.793, 9.941], [6.963, 2.756, 8.486], [8.326, 3.226, 9.302], [9.796, 8.652, 13.622], [1.742, 6.793, 5.556], [4.746, 7.84, 11.907], [8.683, 5.002, 6.934], [9.016, 2.193, 13.053], [9.827, 0.962, 12.558], [6.833, 7.693, 16.034], [5.403, 3.307, 6.529], [3.148, 7.397, 7.733], [1.824, 9.548, 8.057], [3.17, 6.574, 6.328], [3.683, 3.306, 8.506], [4.172, 9.455, 9.123], [8.354, 7.999, 13.181], [9.03, 0.335, 11.225], [8.035, 5.14, 12.896], [3.273, 3.566, 10.061], [4.673, 6.993, 10.502], [0.199, 6.823, 6.078], [8.494, 9.266, 6.65], [4.538, 7.1, 5.6], [6.724, 8.22, 5.079], [3.046, 2.172, 10.89], [1.893, 4.39, 10.072], [7.877, 6.436, 6.713], [0.592, 8.653, 8.644], [1.09, 6.086, 11.903], [10.077, 9.801, 9.127], [9.077, 0.436, 9.637], [0.127, 7.219, 11.222], [6.76, 8.092, 13.25], [7.638, 0.006, 8.888], [8.337, 5.126, 11.318], [5.621, 6.888, 12.991], [3.407, 5.007, 6.58], [8.854, 4.558, 8.507], [1.565, 3.625, 12.541], [5.357, 8.448, 6.017], [6.93, 5.881, 10.519], [4.016, 9.436, 6.359], [6.258, 6.287, 15.544], [8.147, 7.855, 5.868], [7.968, 3.675, 6.248], [6.979, 1.038, 6.541], [7.304, 10.127, 7.362], [2.199, 2.121, 12.398], [5.433, 5.598, 10.055], [6.59, 2.837, 14.732], [4.506, 4.257, 7.495], [0.11, 7.644, 7.48], [5.345, 5.358, 8.409], [8.385, 7.676, 16.426], [3.329, 9.028, 7.807], [9.567, 7.525, 5.1], [6.842, 2.643, 6.876], [7.713, 3.619, 10.707], [6.504, 8.755, 14.713], [6.089, 8.916, 11.941], [2.826, 0.124, 17.005], [4.538, 4.382, 10.728], [9.649, 10.271, 13.701], [9.187, 6.633, 10.871], [0.925, 4.555, 11.378], [10.696, 8.449, 12.263], [0.934, 1.081, 12.12], [11.543, 3.654, 24.566], [6.036, 1.412, 20.38], [7.954, 7.927, 20.381], [11.541, 10.345, 23.04], [6.292, 9.227, 22.753], [8.123, 5.409, 20.861], [6.33, 6.786, 20.521], [6.291, 6.505, 22.554], [6.292, 3.975, 22.744], [8.039, 3.656, 24.563], [6.343, 5.676, 18.85], [9.791, 9.23, 22.748], [7.968, 4.371, 18.849], [8.041, 5.094, 23.034], [11.544, 6.461, 24.506], [11.539, 1.212, 24.517], [3.617, 6.278, 18.726], [2.79, 9.225, 22.749], [11.422, 5.359, 20.877], [4.534, 5.31, 20.923], [2.79, 7.753, 24.138], [4.148, 2.518, 19.957], [4.512, 4.351, 18.938], [9.792, 3.98, 22.752], [3.553, 9.459, 16.186], [1.518, 7.795, 17.402], [10.694, 2.337, 15.202], [10.141, 1.264, 16.74], [6.299, 1.254, 22.556], [9.791, 6.507, 22.551], [4.538, 8.901, 24.568], [9.96, 0.243, 18.744], [2.764, 10.394, 18.689], [1.194, 2.431, 20.528], [10.3, 7.002, 16.744], [2.791, 2.506, 24.142], [9.772, 6.795, 20.358], [6.291, 7.754, 24.14], [9.815, 5.542, 18.681], [3.433, 1.56, 16.667], [11.544, 5.092, 23.034], [4.542, 6.458, 24.51], [2.796, 6.502, 22.552], [11.54, 8.902, 24.565], [4.541, 10.339, 23.04], [11.441, 9.249, 18.852], [8.041, 6.462, 24.509], [8.042, 8.903, 24.566], [9.792, 1.26, 22.557], [2.819, 1.131, 20.421], [2.793, 3.973, 22.748], [7.978, 0.477, 20.779], [4.543, 3.652, 24.565], [4.542, 5.091, 23.035], [9.79, 7.757, 24.136], [6.293, 2.508, 24.139], [4.544, 1.21, 24.509], [9.859, 1.308, 20.474], [2.787, 1.253, 22.559], [4.704, 7.97, 20.587], [6.092, 0.483, 18.699], [8.042, 10.345, 23.041], [11.23, 3.971, 19.349], [2.487, 4.091, 18.495], [8.079, 3.667, 17.031], [9.792, 2.507, 24.143], [4.514, 0.186, 20.998], [8.23, 0.66, 16.562], [8.046, 1.212, 24.517], [10.918, 2.753, 17.753], [3.197, 1.784, 13.535], [3.095, 6.902, 20.519], [8.898, 3.878, 14.732], [3.586, 10.16, 14.087], [6.431, 3.113, 19.286], [3.441, 8.514, 12.43], [1.65, 6.55, 14.031], [5.306, 4.635, 14.289], [4.981, 0.916, 9.815], [6.527, 8.329, 9.677], [4.776, 4.029, 16.991], [7.791, 9.48, 18.451], [9.245, 3.061, 19.811], [2.308, 9.616, 10.884], [10.524, 7.978, 14.861], [3.301, 5.476, 15.053], [11.519, 10.43, 20.826], [2.161, 3.559, 16.145], [6.131, 2.095, 16.895], [6.01, 8.279, 17.278], [9.803, 8.085, 18.639], [7.548, 0.75, 14.302], [11.68, 10.455, 16.783], [3.841, 7.195, 16.682], [10.735, 5.336, 15.841], [1.274, 7.848, 20.28]]}, "run_times": ["melt and quench of 2 cells with the learned potential PET-MAD, 64 runs (168 atoms): 3,001 to 10,819 s each on 4 vCPUs (AMD EPYC, Intel Xeon).", "r²SCAN relaxation, 126 runs (168 atoms): 140 to 1,086 s each on 16 vCPUs (AMD EPYC, Intel Xeon).", "HSE06 single point, 4 runs (168 atoms): 629 to 934 s each on 16 vCPUs (AMD EPYC, Intel Xeon)."]}